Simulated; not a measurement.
{"formula": "Tl2Pt3SnS6", "space_group": "P-3m1", "property": "Bader charges", "method": {"name": "r²SCAN, with Bader's analysis of the density", "program": "our DFT code", "known_error": "In our tests on over 100 crystals, our DFT code's and VASP's mean charges of an element differed by 0.01 e in the median, and by about 0.3 e at most, in perchlorates, where our DFT code's match a calculation with all the electrons."}, "notes": ["A Bader charge is not an oxidation state: in a salt it's usually smaller, and in an alloy it also counts how the atoms share the space.", "Our own script averages the atoms' charges, and gives any maximum of the density on a bond between two like atoms of a non-metal or metalloid to those atoms.", "The values leave out spin–orbit coupling.", "The remaining notes are on the crystal's structure and ground state.", "The gap in r²SCAN is typically 20 to 30% too narrow, by our tests."], "values": {"mean_charges_e": {"Tl": 0.64, "Pt": 0.21, "Sn": 1.6, "S": -0.58}, "mean_basin_volumes_Å3": {"Tl": 29.4, "Pt": 19.2, "Sn": 15.7, "S": 24.8}}, "structure": {"cell": {"a": 7.273, "c": 6.17}, "sites": [["Tl", "2d", "1/3", "2/3", 0.3702], ["Pt", "3e", 0.5, 0, 0], ["Sn", "1a", 0, 0, 0], ["S", "6i", 0.1803, 0.8197, 0.8029]], "relaxed_in": "r²SCAN", "starting_structure": "a calculated one, made by putting other elements into a structure from the Materials Project or the Crystallography Open Database and relaxing it with the learned potential PET-OMat"}, "ground_state": {"method": "r²SCAN", "program": "our DFT code", "energy_above_hull_meV_per_atom": 0, "magnetic_order": "none"}, "run_times": {"this_property": ["Our DFT code, r²SCAN single point with Bader charges (12 atoms, 150 k-points): 14 s on 4 vCPUs (AMD EPYC)."]}}